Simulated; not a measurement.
{"formula": "C8H10O4", "space_group": "P2_1/c", "property": "refractive index and optical absorption", "method": {"name": "r²SCAN+rVV10 by independent particles, moved to HSE06's gap, without excitons, local fields, phonons or spin–orbit coupling", "program": "dft", "known_error": "In our tests on three crystals of molecules or rare-gas atoms the refractive index was 6 to 9% too high, partly because their relaxed cells are denser than the measured ones."}, "notes": ["Local fields, which are strong in a molecule or a molecular ion, would lower the index most along its bonds, and can halve the birefringence, though they hardly changed a carbonate's.", "The onsets rest on HSE06's gap, which is too narrow in such crystals, and leave out excitons, which lower a real edge and so take back much of that error, or reverse it. In our two tests, that gap lay 0.3 and 0.4 eV above the measured edge of absorption.", "The remaining notes are on the crystal's structure and ground state.", "In a crystal of molecules, the gap in r²SCAN+rVV10 was typically 35 to 45% narrower than by G₀W₀ in our tests."], "caution": "The crystal's structure or ground state is in some doubt; see the notes after the results.", "values": {"refractive_index_at_long_wavelengths": 1.85, "electronic_permittivity": 3.44, "refractive_index_at_589_nm": 2.02, "refractive_index_at_589_nm_by_polarisation": {"at 40° from a": 1.61, "at 31° from c": 2.2, "along b": 2.21}, "birefringence_at_long_wavelengths": 0.404, "birefringence_at_589_nm": 0.596, "abbe_number": 4.2, "onset_of_direct_absorption_at_1_per_μm_eV": 2.87, "onset_above_band_gap_eV": 0.0, "onset_of_direct_absorption_at_10_per_μm_eV": 2.91, "direct_absorption_at_589_nm_per_μm": 0, "efficiency_of_an_ideal_solar_cell_0.5_μm_thick_by_direct_absorption_percent": 6.1}, "structure": {"cell": {"a": 3.637, "b": 8.041, "c": 12.985, "beta": 98.8}, "sites": [["C", "4e", -0.0011, 0.0107, 0.4451], ["C", "4e", 0.1278, 0.1419, 0.395], ["C", "4e", 0.1132, 0.1383, 0.2794], ["C", "4e", 0.2923, 0.2039, 0.944], ["H", "4e", 0.0437, 0.7446, 0.257], ["H", "4e", 0.1147, 0.0908, 0.6045], ["H", "4e", -0.0163, 0.4752, 0.7458], ["H", "4e", 0.3791, 0.0651, 0.0648], ["H", "4e", 0.3916, 0.1485, 0.2585], ["O", "4e", 0.2577, 0.1754, 0.0417], ["O", "4e", 0.4509, 0.1051, 0.8922]], "relaxed_in": "r²SCAN+rVV10", "starting_structure": "a measured one from the Crystallography Open Database"}, "ground_state": {"method": "r²SCAN+rVV10", "program": "dft", "energy_above_hull_meV_per_atom": 173, "magnetic_order": "none"}, "notes_on_the_results": {"notes": ["Every transition is moved up by 0.69 eV, which makes the least direct gap 2.87 eV, as in HSE06. That is also its band gap.", "The transition across r²SCAN+rVV10's least direct gap, at Γ, is weak: its Kane energy 2|p|²/m is 0.72 eV, as a mean over polarisations. The first transition at that point whose mean Kane energy is 1 eV or more lies 0.06 eV higher. But absorption is strong just above that gap, so the transition across the least direct gap doesn't describe the edge.", "Some polarisation reaches 1 per μm at 2.87 eV, and each has done so by 4.31 eV. But they don't all reach it at once until 5.04 eV.", "Up to 10 eV, the mean ε₂, smoothed by 0.1 eV, has 5 peaks, of which the lowest in energy and the most prominent are 5.6 at 3.1 eV, 3.8 at 4.0 eV, 0.93 at 5.5 eV and 2.3 at 7.5 eV.", "Sunlight (AM1.5G) offers 2.6 mA/cm² above the band gap of 2.87 eV, of which a film 500 nm thick on a mirror, with no reflection at its front, absorbs 2.6. With only the radiative loss of a perfect absorber with that gap, a film's efficiency would be 6.1%.", "The remaining notes are on the crystal's structure and ground state.", "Its volume ends 9% smaller and its cell's a ends 7% shorter than in the measured structure from which it began. The calculation leaves out thermal and zero-point expansion."]}, "run_times": {"this_property": ["HSE06 single point with band energies (44 atoms, 36 k-points, bands at 3 k-points): 41 s on 16 vCPUs (Intel Xeon).", "r²SCAN+rVV10 single point with independent-particle optics (44 atoms, 48 k-points, 164 bands, k·p interpolation between the k-points): 25 s on 16 vCPUs (Intel Xeon).", "r²SCAN+rVV10 single point with independent-particle optics (44 atoms, 48 k-points, 1 k-point for the optics, 56 empty bands): 20 s on 16 vCPUs (Intel Xeon).", "Together these used 23 vCPU-minutes."]}}